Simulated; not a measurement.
{"formula": "LaAu2InGa", "space_group": "P4/nmm", "property": "electric field gradients and quadrupole couplings", "method": {"name": "r²SCAN", "program": "dft", "known_error": "These runs use's own PAW data, which differ from the ground state's."}, "notes": ["The gradients are for atoms at rest. Vzz is the tensor's principal value of largest size. A coupling is the size of eQVzz/h, for the isotope's tabulated quadrupole moment Q (Stone, IAEA, INDC(NDS)-0833, 2021). A site's number counts its element's sites in the structure's order.", "Spin–orbit coupling is left out, which can move the gradients at and beside Au and In. In our tests it moved some heavy elements' by next to nothing, and Bi's in Bi₂Se₃ by over half."], "caution": "Some of these results are doubtful; see the notes after them.", "structure": {"origin_choice": 2, "cell": {"a": 4.587, "c": 10.743}, "sites": [["La", "2c", 0.25, 0.25, 0.2644], ["Au", "2a", 0.75, 0.25, 0], ["Au", "2c", 0.25, 0.25, 0.6129], ["In", "2c", 0.25, 0.25, 0.8617], ["Ga", "2b", 0.75, 0.25, 0.5]], "relaxed_in": "r²SCAN", "starting_structure": "a calculated one from the Open Quantum Materials Database"}, "values": {"sites": {"La": {"Vzz_1e21_V_per_m2": 3.57, "asymmetry": 0.0, "isotope": "139La", "quadrupole_coupling_size_MHz": 17.8, "highest_NQR_line_MHz": 3.81}, "Au1": {"Vzz_1e21_V_per_m2": -8.86, "asymmetry": 0.0, "Vzz_axis": "along c", "isotope": "197Au", "quadrupole_coupling_size_MHz": 117, "highest_NQR_line_MHz": 58.6}, "Au2": {"Vzz_1e21_V_per_m2": 5.51, "asymmetry": 0.0, "Vzz_axis": "along c (towards a neighbouring In)", "isotope": "197Au", "quadrupole_coupling_size_MHz": 72.9, "highest_NQR_line_MHz": 36.4}, "In": {"Vzz_1e21_V_per_m2": 0.15, "asymmetry": 0.0, "isotope": "115In", "quadrupole_coupling_size_MHz": 2.86, "highest_NQR_line_MHz": 0.476}, "Ga": {"Vzz_1e21_V_per_m2": -3.79, "asymmetry": 0.0, "isotope": "69Ga", "quadrupole_coupling_size_MHz": 15.7, "highest_NQR_line_MHz": 7.83}}}, "ground_state": {"method": "r²SCAN", "program": "dft", "energy_above_hull_meV_per_atom": 39, "magnetic_order": "none"}, "notes_on_the_results": {"notes": ["By Löwdin's projections in the DFT code, Au1's d orbitals hold 9.65 electrons, and dxy + dx²−y² − (dxz + dyz)/2 − dz² is +0.02, with z along the axis of Vzz; Au2's d orbitals hold 9.53 electrons, and dxy + dx²−y² − (dxz + dyz)/2 − dz² is −0.04, with z along the axis of Vzz. These counts move charge from anions to cations, so they compare only between sites with like neighbours, and to about 0.03 electron. A positive imbalance makes Vzz more positive, but uneven p orbitals, which aren't counted, often outweigh it.", "The gradient at Au1 and Au2 is less sure than the known error says. Those of linear gold(I) were 11 to 38% too small, and those of square-planar gold(III) up to 1.9 mm/s off, most of all where the measured one is near zero.", "At La, In and Ga, a coarser mesh of k-points may change the gradient by up to a quarter, or by 0.04 × 10²¹ V/m² where it is small."]}, "run_times": {"this_property": ["r²SCAN single point with electric field gradients (10 atoms, 1,690 k-points): 1.8 min on 4 vCPUs (Intel Xeon).", "r²SCAN single point with electric field gradients on a coarser k-mesh as a check (10 atoms, 784 k-points): 55 s on 4 vCPUs (Intel Xeon).", "r²SCAN single point (10 atoms, 384 k-points): 28 s on 4 vCPUs (AMD EPYC).", "Together these used 13 vCPU-minutes."]}}